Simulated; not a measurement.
{"formula": "In4Sn3O12", "space_group": "P1", "property": "point defect", "of": {"defect": "Sb on Sn's site", "site": ["Sn", "1a", 0.3968, 0.6902, 0.8627]}, "method": {"name": "r²SCAN supercell at one k-point, searched from several starting structures in PBEsol, relaxed in VASP, given its energies by single points in our DFT code, corrected for its size, and set against HSE06's band edges", "program": "VASP 6.6.1 for the supercells' structures, with our DFT code for their energies, our DFT code for the band edges and the permittivity, and pydefect 0.10.1 for the correction", "known_error": "Twenty donors' levels were 0.15 eV from measured ones on average, but the seven deeper than 0.1 eV were 0.4 off and the worst 1.4; formation energies were 0.5 eV off for Schottky and Frenkel pairs, nearly all in halides, and a like calculation of neutral oxygen vacancies was 0.8 eV off. All those tests but the oxygen vacancies' had VASP's energies for the supercells, and not our DFT code's. The cells weren't relaxed again in our DFT code, which would usually change the energies only slightly."}, "notes": ["O₂ is taken as no richer than at 1000 K and 1 bar, and all else is at 0 K.", "The remaining notes are on the crystal's structure and ground state.", "The gap of an oxide of Zn, Cd, In or tetravalent Sn in r²SCAN is often half the real one."], "caution": "Some of these results are doubtful; see the notes after them.", "values": {"host_band_gap_eV": 2.75, "stable_charges": [1, 0], "further_charges_may_be_stable": true, "transition_levels": [{"charges": "+1/0", "above_valence_band_eV": 2.74, "below_conduction_band_eV": 0.01, "kind": "shallow donor"}], "formation_energy_with_fermi_level_at_valence_band_top_eV": {"+1": -3.29, "0": -0.56}, "formation_energy_with_fermi_level_in_mid_gap_eV": -1.92, "growth_for_these_energies": {"favours_the_defect": "most", "chemical_potentials_from_elements_at_0_K_eV": {"Sb": -0.22, "Sn": -1.21}, "in_equilibrium_with": ["the phases into which the crystal would decompose, in its place", "solid In₂O₃ from the Materials Project", "solid Sb₂O₃ from the Materials Project", "solid InSbO₄ from Alexandria"]}}, "structure": {"cell": {"a": 6.184, "b": 6.242, "c": 6.273, "alpha": 99.47, "beta": 99.46, "gamma": 99.46}, "sites": [["In", "1a", 0, 0, 0], ["In", "1a", 0.0924, 0.5525, 0.2547], ["In", "1a", 0.5343, 0.2897, 0.18], ["In", "1a", 0.7058, 0.8153, 0.4666], ["Sn", "1a", 0.2558, 0.0831, 0.5444], ["Sn", "1a", 0.3968, 0.6902, 0.8627], ["Sn", "1a", 0.7922, 0.3746, 0.7243], ["O", "1a", 0.0781, 0.5859, 0.9063], ["O", "1a", 0.2159, 0.2647, 0.294], ["O", "1a", 0.3022, 0.7595, 0.5544], ["O", "1a", 0.3403, 0.0032, 0.9568], ["O", "1a", 0.4521, 0.373, 0.7511], ["O", "1a", 0.478, 0.6252, 0.1739], ["O", "1a", 0.574, 0.105, 0.4609], ["O", "1a", 0.7147, 0.7684, 0.8058], ["O", "1a", 0.8106, 0.2736, 0.0248], ["O", "1a", 0.8144, 0.4975, 0.4479], ["O", "1a", 0.9856, 0.1179, 0.6822], ["O", "1a", 0.9841, 0.8667, 0.2874]], "relaxed_in": "r²SCAN", "starting_structure": "a calculated one from the Materials Project"}, "ground_state": {"method": "r²SCAN", "program": "our DFT code", "energy_above_hull_meV_per_atom": 40, "magnetic_order": "none"}, "notes_on_the_results": {"notes": ["Its formation energy is below zero at every Fermi level, so either the crystal takes up this defect in bulk, or a competing phase that would limit it isn't listed.", "Charges from +1 to −1 were calculated, in a supercell of 76 atoms whose images lie 9.5 Å apart. There, at one mean-value k-point, away from Γ, VASP relaxed ten defect structures with PBEsol, and then, with r²SCAN, the best at each charge that the defect held. A relaxation stops, often at its first step in the second functional, once it is predicted to gain under 4 meV more in the first or 8 meV in the second, and that gain is counted. One that runs out of steps may have up to 50 meV left. The size correction (after Kumagai and Oba) uses a static permittivity of 15.9 to 19.7 by axis. Of three sites it is on the one that is lowest at a charge of +1, by 0.56 and 0.59 eV in PBEsol. Its other charges were started only there, and on another site its levels may differ.", "Aligned by the mean electrostatic potential, HSE06's valence-band top lies 0.78 eV below r²SCAN's, and its conduction-band bottom 0.17 eV above r²SCAN's, whose gap is 1.80 eV with the supercell's settings. These values leave out spin–orbit coupling, which hardly changes the ground state's gap. Unless it is said below, a deep level stays put while those edges move, so its depth changes by that edge's shift.", "The formation energies and levels are from single points in our DFT code with r²SCAN, at the same k-point, on the structures that VASP relaxed: the perfect cell's and the defect's at a charge of +1. The elements' energies are our DFT code's too, as the chemical potentials are. The structures, the spins, the orbitals that decide which states count and the band masses are VASP's. So are r²SCAN's own gap and band edges above.", "The level (+1/0) is shallow: no deeper state of its electron was found by a search that began in PBEsol, and a hydrogen-like model with a calculated band mass of 0.2 free-electron masses binds it by under 0.01 eV.", "At a charge of +1, it has 6 O at 1.97 to 2.02 Å, where Sn had 6 O at 2.05 to 2.09 Å.", "These energies put the crystal 40 meV per atom above its competing phases of other formulas, so it is taken as level with them, which narrows the chemical potentials' range or fixes them.", "At a charge of −1 the extra electrons spread widely from each of the search's usual starting structures that settled in PBEsol, whose conduction band lies too low. So four distorted starting structures were relaxed again at a k-point where that band lies 0.91 eV higher. None gave a settled structure with those electrons localised in the gap. A DX centre isn't ruled out.", "Only the nearest neighbours are listed, so longer bonds may be left out. HSE06 often makes so wide a gap too narrow, by a few tenths of an eV or, in the widest, by over 2 eV, so levels may lie further from one edge or both than is given, and one just inside the true gap may be missed. The edges' error also passes into the formation energies of charged states, and of those with a shallow or localised carrier.", "Another form of this crystal is 1 meV per atom lower, so this one may be unstable to a distortion that this supercell can't hold."]}, "run_times": {"this_property": ["Our DFT code, r²SCAN single point, 3 runs: from 17 s (19 atoms, 48 k-points) to 49 s (76 atoms, 1 k-point, charged cell) on 4 vCPUs, summing to 83 s.", "Our DFT code, HSE06 single point with band energies (19 atoms, 48 k-points, bands at 1 k-point): 2.6 min on 16 vCPUs (AMD EPYC).", "Our DFT code, r²SCAN single point with band energies (19 atoms, 100 k-points, bands at 4 k-points): 13 s on 16 vCPUs (AMD EPYC).", "Our DFT code, r²SCAN DFPT Γ-point phonons, permittivity and Born charges with their ground state (19 atoms, 75 k-points, further k-points of its own for the field's response): 5.1 min on 16 vCPUs (AMD EPYC).", "pydefect, finite-size charge corrections, 9 runs: 2 to 3 s each on 4 vCPUs (AMD EPYC), summing to 20 s.", "Its runs, timed or not, include those on the perfect crystal, and any on an element, but not those behind its hull of competing phases."]}}